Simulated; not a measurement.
{"formula": "Sr3GeBr2", "space_group": "Immm", "property": "band gap under pressure", "method": {"name": "r²SCAN+rVV10, from cells of slightly less and more volume with the shape and atoms relaxed, at 0 K", "program": "dft", "known_error": "In our tests of r²SCAN on nine mostly stiff crystals without moments, the gap's dE/d ln V was on average 1.0 eV from the measured one and its dE/dP 7 meV per GPa, though a soft crystal's error per GPa can be many times that."}, "caution": "Some of these results are doubtful; see the notes after them.", "values": {"gap_slope_with_pressure_meV_per_GPa": -137, "gap_slope_with_log_volume_eV": 3.7, "least_direct_gap_slope_with_log_volume_eV": null, "hydrostatic_bulk_modulus_GPa": 27.0}, "structure": {"cell": {"a": 4.597, "b": 6.265, "c": 13.865}, "sites": [["Sr", "2a", 0, 0, 0], ["Sr", "4i", 0, 0, 0.3549], ["Ge", "2d", 0.5, 0, 0.5], ["Br", "4j", 0.5, 0, 0.1774]], "relaxed_in": "r²SCAN+rVV10", "starting_structure": "a calculated one, made by putting other elements into a structure from the Materials Project or the Crystallography Open Database and relaxing it with the learned potential PET-OMat"}, "ground_state": {"method": "r²SCAN+rVV10", "program": "dft", "energy_above_hull_meV_per_atom": 0, "band_gap_eV": 0.17, "magnetic_order": "none"}, "notes_on_the_results": {"notes": ["With 1% less and more volume (steps of 0.01 in ln V), and the shape and atoms relaxed, the pressure changes by +0.28 and −0.26 GPa, which is a bulk modulus of 27.0 GPa. Each 1% of volume changes a by 0.30%, b by 0.21% and c by 0.49%.", "The r²SCAN+rVV10 gap changes by −37 meV when squeezed and by +37 meV when stretched, so dE/d ln V is 3.70 eV and dE/dP is −137.1 meV per GPa.", "The least direct gap changes by −32 meV when squeezed and by −3 meV when stretched. Those make no single slope. The squeezed side alone gives a dE/d ln V of 3.24 eV and the stretched side −0.28, and neither counts as a result.", "The remaining notes are on the crystal's structure and ground state.", "In r²SCAN+rVV10, a gap as narrow as this crystal's is often half the real one, or less."]}, "run_times": {"this_property": ["r²SCAN+rVV10 relaxation in a fixed cell, 6 runs (6 atoms, 200 k-points): from 7 s (3 steps) to 28 s (4 steps) on 16 vCPUs (Intel Xeon), summing to 71 s.", "r²SCAN+rVV10 single point with band energies, 3 runs (6 atoms, 135 k-points): from 5 s (bands at 110 k-points) to 8 s (bands at 116 k-points) on 16 vCPUs (Intel Xeon), summing to 19 s.", "Together these used 24 vCPU-minutes."]}}